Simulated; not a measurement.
{"step": "cyclo[CH2CH2CH2CH2CH2]* → cyclo[CH2CH2CH2CH2CH]* + H*", "face": "NiSi₂(111)", "about": "Part of a network of reactions for the thermal atomic layer deposition of NiSi2 on itself. The slab was cut from the crystal at rev-vdW-DF2's lattice (a = 5.437 Å), and is 10.9 Å thick, with its lowest 50% of atoms held and Si outermost. In rev-vdW-DF2 it had the lowest surface energy of 18 endings of 9 low-index faces that aren't polar, each in its smallest cell, at chemical potentials midway between those of the film's equilibria with its two neighbouring solids. In rev-vdW-DF2's tests of this slab with Cl, CO and an adatom, a finer k-mesh than the energies' moved an energy of adsorption by up to 0.02 eV (2.5%), a wider cell (where the site was the same) by 0.009 eV (1.1%), and more held layers by 0.01 eV (1.2%), where the percentages are of those energies' mean size.", "method": "Plane-wave PAW DFT in our DFT code. rev-vdW-DF2 made the structures and vibrations, from starts that learned potentials proposed, and r²SCAN+rVV10, optB88-vdW and RPBE are single points on those structures. optB88-vdW is close kin to rev-vdW-DF2, so their agreement shows little, and RPBE has no dispersion, so it binds large fragments too weakly. A star marks what is adsorbed. Each fragment is alone in its cell on a clean face, where a film that grows is crowded and rough. Energies are electronic, with no zero-point energy unless they say so. The slab is Ni36Si72, with its lowest 54 atoms held, in a cell of 1.15 nm² by 30 Å, with a dipole correction. Its k-mesh is 2×2 shifted for structures and 3×3 shifted for energies, which are extrapolated from a Gaussian smearing of 0.2 eV. Each energy had a search for lower electronic states. rev-vdW-DF2's also tested for a magnet, and the other methods have spin only where it found one. Wavenumbers are with the slab held still, so by the reduced mass the stretch of a bond to one of its atoms is too low, by up to about half where that atom is much the lighter. Reactants and products are each at their lowest found, and apart, from runs that aren't among those timed here. Free molecules and solids were relaxed in rev-vdW-DF2 too, in cells and meshes of their own, and each method has one cutoff for them and the slab. Atoms count as bonded within 1.22 times the sum of their covalent radii plus 0.1 Å, and hollows of different stacking aren't told apart.", "search": "The learned potential PET-MAD began 18 scans and 40 guesses with the bonds half made, and refined the lowest, which it also tried at 24 other places. Another learned potential climbed from 32 copies of the lowest tops. DFT tried 3 of the lowest paths, and a lower one may exist. Moves between sites and conformers are taken to be faster than the step. One calculator jumped between all these structures, which is the likely cause of any warning on its trajectory's energy.", "known_errors": ["Against 15 barriers of small molecules on Ru, Rh, Ir and NiAl, derived from measurements (three are those of functionals that match molecular beams, one of them RPBE), the mean absolute error was 0.41 eV (46% of the mean size) in rev-vdW-DF2, 0.50 (55%) in r²SCAN+rVV10, 0.35 (39%) in optB88-vdW and 0.16 (18%) in RPBE. On average rev-vdW-DF2 put the 7 from the gas 0.56 eV (77%) too low, the 5 splittings on the surface 0.29 eV (31%) too low and the 3 recombinations 0.28 eV (22%) too high. In rev-vdW-DF2, 29 differences between them of over 0.2 eV (0.87 on average) were 58% off, and 86% had the right sign. So rev-vdW-DF2 missed our pass mark (0.2 eV and 25%, with differences under 50% off and 85% right in sign). RPBE met it. Trends between faces are barely tested. No measured case had a halogen, a precursor or a large ligand, or was on Mo or a silicide.", "A random 162 steps were searched again on PET-MAD alone, about three times as hard and from another seed. In rev-vdW-DF2 its top was over 0.1 eV lower (about 14% of a typical barrier) in 24, and that much higher in 11. Only 10 of the lower ones were converged saddles that lead to the products, and those were at most 0.5 eV lower.", "As a test of the program alone, VASP made r²SCAN+rVV10 single points on the same structures for 1099 steps of smaller fragments without spin. Its barriers differed from our DFT code's by a mean 0.004 eV (0.6% of their mean size), and by at most 0.03."], "outcome": "The top is a saddle that was converged on DFT's forces, with a negative curvature along its mode. DFT relaxations from its two sides gave the structures before and after it. Those could stop at 0.05 eV/Å, so either may be a shelf and no true minimum.", "top_above_the_reactants_eV": {"rev-vdW-DF2": 1.41, "r²SCAN+rVV10": 1.36, "optB88-vdW": 1.52, "RPBE": 1.69, "range": "0.33 eV, 22% of their mean size (0.16 eV without RPBE)"}, "top_above_the_free_molecule_eV": {"rev-vdW-DF2": 1.01, "r²SCAN+rVV10": 0.95, "optB88-vdW": 1.02, "RPBE": 1.9, "range": "0.95 eV, 78% of their mean size (0.07 eV without RPBE)", "signs": "agree"}, "reaction_energy_eV": {"rev-vdW-DF2": -0.43, "r²SCAN+rVV10": -0.66, "optB88-vdW": -0.42, "RPBE": -0.15, "range": "0.51 eV, 123% of their mean size (0.24 eV without RPBE)", "signs": "agree"}, "rates": {"about": "By transition-state theory, at kT/h over the highest in free energy of the top and the two sides, with no tunnelling, diffusion or count of equivalent paths. Where two fragments meet, a constant is per site, and is to be multiplied by both coverages. The adsorbate's atoms vibrate harmonically on a rigid slab, with imaginary modes and those under 50 cm⁻¹ raised to that, which understates the entropy of what is loosely bound.", "°C": [200, 300, 400], "forward": {"rev-vdW-DF2_zero_point_change_to_the_top_eV": -0.15, "rev-vdW-DF2_prefactor_over_the_top_at_300_°C_per_s": "3.8e+11", "log10_rate_constant_per_s": {"rev-vdW-DF2": [-1.9, 0.5, 2.2], "r²SCAN+rVV10": [-1.3, 0.9, 2.5], "optB88-vdW": [-3.0, -0.4, 1.4], "RPBE": [-4.9, -2.0, 0.1], "range": [3.6, 2.9, 2.4], "range_without_RPBE": [1.7, 1.3, 1.1]}}, "backward": {"rev-vdW-DF2_zero_point_change_to_the_top_eV": -0.05, "rev-vdW-DF2_prefactor_over_the_top_at_300_°C_per_s": "1.2e+13", "log10_rate_constant_per_s": {"rev-vdW-DF2": [-6.0, -2.6, -0.2], "r²SCAN+rVV10": [-7.9, -4.2, -1.6], "optB88-vdW": [-7.0, -3.5, -1.0], "RPBE": [-6.1, -2.7, -0.3], "range": [1.9, 1.6, 1.4], "range_without_RPBE": [1.9, 1.6, 1.4]}}, "from_the_gas": {"about": "Of an ideal gas that is trapped at every collision, and then either leaves or takes this step, on 15 sites a nm².", "collisions_per_site_and_s_at_10_Pa": [9600.0, 8800.0, 8100.0], "log10_chance_per_collision": {"rev-vdW-DF2": [-13.9, -12.1, -10.8], "r²SCAN+rVV10": [-13.3, -11.6, -10.3], "optB88-vdW": [-14.0, -12.2, -10.9], "RPBE": [-23.4, -19.9, -17.5], "range": [10.1, 8.3, 7.2], "range_without_RPBE": [0.7, 0.6, 0.6]}}}, "in_rev-vdW-DF2": {"apart": {"cyclo[CH2CH2CH2CH2CH2]*": "no bond to the slab", "cyclo[CH2CH2CH2CH2CH]*": "C to 1 Si", "H*": "H to 1 Si"}, "along_the_path": {"before": {"eV_against_the_top_on_the_structures_mesh": -1.39, "parting_C13–H15_Å": 1.1, "bonded": "no bond to the slab"}, "top": {"eV_against_the_top_on_the_structures_mesh": 0.0, "parting_C13–H15_Å": 1.51, "bonded": "C to 1 Si; H to 1 Si"}, "after": {"eV_against_the_top_on_the_structures_mesh": -1.07, "parting_C13–H15_Å": 2.42, "bonded": "C to 1 Si; H to 1 Ni and 1 Si"}}, "at_the_top": {"bonds_to_the_slab_Å": {"C13–Si(s)": [2.21], "H15–Si(s)": [1.64]}, "own_bonds_Å": {"C1–C4": 1.54, "C4–C7": 1.53, "C7–C10": 1.54, "C1–C13": 1.54, "C10–C13": 1.54}, "bader_charge_e": -0.35, "bader_charges_e": {"C1": 0.03, "C4": 0.04, "C7": 0.04, "C10": 0.03, "C13": -0.31}, "work_function_eV": {"clean": 4.74, "with_it": 4.1}, "largest_move_of_a_slab_atom_Å": 0.08, "wavenumbers_cm-1": "1201i 51 52 80 99 158 185 266 380 542 625 795 829 842 853 874 892 914 980 998 1018 1053 1126 1149 1157 1206 1230 1266 1283 1293 1300 1418 1421 1438 1450 1605 2864 2918 2927 2939 2943 2963 2995 3002 3006", "structure_Å": "C1 0.00 0.00 2.77; H2 0.83 -0.16 2.05; H3 -0.39 -0.99 3.02; C4 0.52 0.79 3.98; H5 -0.11 0.59 4.86; H6 1.56 0.53 4.24; C7 0.36 2.26 3.55; H8 1.16 2.52 2.84; H9 0.42 2.97 4.39; C10 -1.00 2.28 2.84; H11 -1.10 3.13 2.13; H12 -1.82 2.37 3.56; C13 -1.07 0.91 2.14; H14 -2.09 0.48 2.20; H15 -0.28 1.39 0.95; Si(s) -1.41 0.71 -0.03"}}, "notes": ["In RPBE the reactant lies above the free molecule at this structure, so that method's rates here mean little.", "No barrier was sought between the gas and its adsorbed state."], "run_times": ["a search for a fragment's poses with the learned potential PET-MAD (123 atoms): 985 s on 16 vCPUs (Intel Xeon).", "a search for a step's saddles with the learned potential PET-MAD (123 atoms): 1,241 s on 16 vCPUs (AMD EPYC).", "rev-vdW-DF2 search for a saddle and its ends in our DFT code, with the learned potential PET-MAD choosing the steps (123 atoms): 1,481 s on 16 vCPUs (AMD EPYC).", "rev-vdW-DF2 relaxation of a slab in our DFT code (108 atoms): 33 s on 16 vCPUs (AMD EPYC).", "rev-vdW-DF2 single point on a slab in our DFT code, with a search for lower electronic states, 3 runs (108 to 123 atoms): 26 to 552 s each on 16 vCPUs (AMD EPYC).", "r²SCAN+rVV10 single point on a slab in our DFT code, with a search for lower electronic states, 2 runs (108 to 123 atoms): 154 to 297 s each on 16 vCPUs (AMD EPYC).", "optB88-vdW single point on a slab in our DFT code, with a search for lower electronic states, 2 runs (108 to 123 atoms): 47 to 109 s each on 16 vCPUs (AMD EPYC).", "RPBE single point on a slab in our DFT code, with a search for lower electronic states, 2 runs (108 to 123 atoms): 34 to 85 s each on 16 vCPUs (AMD EPYC, Intel Xeon).", "searches for saddles and their ends with a learned potential, and not DFT (123 atoms): 26 s on one shared H100.", "rev-vdW-DF2 force constants of an adsorbate by finite differences in our DFT code, 3 runs (123 atoms): 531 to 690 s each on 16 vCPUs (AMD EPYC)."]}